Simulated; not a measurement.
{"formula": "Sr2CrRuO6", "space_group": "C2/m", "property": "electric field gradients and quadrupole couplings", "method": {"name": "r²SCAN+U (U = 1 eV on Cr)", "program": "dft", "known_error": "In our tests on 74 crystals, none a known magnet or with a U, 83 quadrupole couplings lay typically 10% from the measured ones, but small ones can be far off, and in four salts with nearly degenerate d orbitals Fe's Mössbauer splittings were mostly 1.6 to 3 times too large."}, "notes": ["The gradients are for atoms at rest. Vzz is the tensor's principal value of largest size. A coupling is the size of eQVzz/h, for the isotope's tabulated quadrupole moment Q (Stone, IAEA, INDC(NDS)-0833, 2021). A site's number counts its element's sites in the structure's order.", "The gradients are those of the magnetic state, whose order, uneven filling of the orbitals or slight distortion can give a site a gradient or an asymmetry that the structure's symmetry forbids. Where it makes a site's atoms differ, the largest is given. An NQR line leaves out the hyperfine field of that order, which would split it.", "The remaining notes are on the crystal's structure and ground state.", "r²SCAN+U can choose the wrong magnetic order, or give one to a crystal that really has none."], "caution": "The crystal's structure or ground state is in some doubt; see the notes after the results.", "values": {"sites": {"Sr": {"Vzz_1e21_V_per_m2": -1.28, "asymmetry": 0.53, "isotope": "87Sr", "quadrupole_coupling_size_MHz": 9.42, "highest_NQR_line_MHz": 1.53}, "Cr": {"Vzz_1e21_V_per_m2": -0.21, "asymmetry": 0.74, "isotope": "53Cr", "quadrupole_coupling_size_MHz": 0.762, "highest_NQR_line_MHz": 0.414}, "Ru": {"Vzz_1e21_V_per_m2": -0.22, "asymmetry": 0.62, "isotope": "101Ru", "quadrupole_coupling_size_MHz": 2.44, "highest_NQR_line_MHz": 0.687}, "O1": {"Vzz_1e21_V_per_m2": 8.84, "asymmetry": 0.05, "Vzz_axis": "along its bonds to Cr and Ru", "isotope": "17O", "quadrupole_coupling_size_MHz": 5.47, "highest_NQR_line_MHz": 1.64}, "O2": {"Vzz_1e21_V_per_m2": 8.91, "asymmetry": 0.01, "Vzz_axis": "along its bonds to Cr and Ru", "isotope": "17O", "quadrupole_coupling_size_MHz": 5.52, "highest_NQR_line_MHz": 1.66}}}, "structure": {"cell": {"a": 9.524, "b": 5.493, "c": 5.522, "beta": 125.43}, "sites": [["Sr", "4i", 0.2501, 0, 0.7492], ["Cr", "2a", 0, 0, 0], ["Ru", "2d", 0, 0.5, 0.5], ["O", "4i", 0.2508, 0, 0.2141], ["O", "8j", 0.0189, 0.2507, 0.2698]], "relaxed_in": "r²SCAN+U (U = 1 eV on Cr)", "starting_structure": "a calculated one from the Alexandria database"}, "ground_state": {"method": "r²SCAN+U", "program": "dft", "energy_above_hull_meV_per_atom": 0, "magnetic_order": "ferrimagnetic"}, "notes_on_the_results": {"notes": ["By Löwdin's projections, O1's p orbital along the axis of Vzz holds 1.52 electrons, and the two across it 1.72 each on average; O2's p orbital along the axis of Vzz holds 1.51 electrons, and the two across it 1.72 each on average. These counts move charge from anions to cations, so they compare only between sites with like neighbours, and to about 0.03 electron. In our tests such counts followed large changes of a gradient, but not always those of about 10%.", "The remaining notes are on the crystal's structure and ground state.", "The crystal's relaxation began in space group P2_1/c with 20 atoms in the primitive cell, and ended within 0.03 Å of the higher symmetry of space group C2/m.", "The crystal has moments on Ru, which has no U, and in our tests on such compounds the gap in r²SCAN+U was typically a third of HSE06's.", "The ground state leaves out spin–orbit coupling, which is strong on Ru, and can change or remove the moments, and with them the order and any gap."]}, "run_times": {"this_property": ["r²SCAN+U single point with electric field gradients (20 atoms, 150 k-points, spin-polarised): 20 s on 16 vCPUs (AMD EPYC).", "r²SCAN+U single point (20 atoms, 150 k-points, spin-polarised): 22 s on 16 vCPUs (AMD EPYC).", "Together these used 11 vCPU-minutes."]}}